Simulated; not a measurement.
{"material": "amorphous SiO₂/largely crystalline HfO₂ with an oxide layer of 50% Nb and 50% Y", "family": "dipole layers between amorphous silica and largely crystalline hafnia", "design": {"dopant": "Nb", "codopant": "Y", "share": 50}, "added_cations_1e14_per_cm2": {"Nb": 3.63, "Y": 3.63}, "method": "Learned potentials made this structure. NEP89 quenched the two films, and PET-MAD relaxed them, and then, with every mass set to 25 u, melted the middle of the stack at 5000 K, held it at 3200 K for 4.5 ps, cooled it to 1400 K in 9 ps and then to 100 K, and relaxed it. r²SCAN at 500 eV (PAW, Γ point, dipole correction) then relaxed it for up to 12 steps, towards 0.12 eV/Å. Atoms tagged 0 stayed where the potentials put them, and those tagged 2 moved as one body. The undoped stacks' and crystalline oxides' values were calculated beforehand in the DFT code, with the same PAW files. A threshold shift is the vacuum step of a blank, which is the same stack with a layer of HfO₂, less this stack's.", "check_against_measurements": "This method missed its check: for six elements, differences between mean shifts were 0.32 V off, where 0.25 was allowed and predicting no change gives 0.44. That supports a large change's direction, and not its size. The other quantities are unchecked. No measured shift was compared for Nb. Measured with Y alone, in other stacks: −0.14 V for 0.1 nm of its oxide, and −0.22 V for 0.7 nm (Zheng et al., IEEE Transactions on Electron Devices, 2022).", "limits": "There is no silicon channel, gate metal or fixed charge, and the layer was put at the interface by hand. The potentials have no explicit long-range electrostatics. PET-MAD's energies favour large dipoles more than r²SCAN's do, so it probably exaggerates differences between layers. The slab's free faces can set its gap. The melt's height is fixed by an assumed volume for each oxide, which the added thickness mostly repeats.", "note": "This is one small glass. Its step scatters from glass to glass by 0.6 to 1.2 V, depending on the layer, so only the mean of many is a prediction. A state's shares are as the DFT code divides it among the atoms, and another division would give other shares.", "zero_of_the_shifts": "The blank only adds HfO₂ to HfO₂, which should shift nothing, yet its vacuum step lies 0.26 ± 0.05 V from that of the stack with no layer, for an unknown cause. So the zero of these shifts is unsure by about that much, and those from the blank were mostly more negative than the measured ones. This layer's mean shift is negative from the blank and positive from the stack with no layer, so the calculation doesn't show which way it moves a threshold.", "threshold_shift_of_all_cells_V": {"mean": -0.158, "standard_error": 0.061, "cells": 126, "mean_from_the_stack_with_no_layer": 0.104}, "r2SCAN": {"vacuum_step_hafnia_less_silica_eV": -0.732, "slab_gap_eV": 3.184, "highest_filled_state_shares": {"O": 0.94, "Si": 0.0, "Hf": 0.05, "Nb": 0.0, "Y": 0.0}, "lowest_empty_state_shares": {"O": 0.32, "Si": 0.0, "Hf": 0.03, "Nb": 0.64, "Y": 0.0}, "threshold_shift_V": -0.042, "largest_force_left_eV_per_angstrom": 0.388, "dopants": {"Nb": {"effective_coordination_number": 4.79, "oxygen_bond_angstrom": 1.929, "share_of_its_oxygens_on_Si": 0.12, "share_of_its_oxygens_on_Hf": 0.53}, "Y": {"effective_coordination_number": 4.82, "oxygen_bond_angstrom": 2.232, "share_of_its_oxygens_on_Si": 0.18, "share_of_its_oxygens_on_Hf": 0.59}}, "Si_O_Si_bridges": 45, "oxygens_on_one_Si": 6, "O_O_bonds": 0}, "structure_from_the_learned_potentials": {"cell_angstrom": [10.5, 10.5, 30.0], "elements": "O O O O O O Si O O O O Si O Si O O O O O O Si Si O O O Si O O Si Si O O Si O O O Si Si O O O Si O Si O Si O O O O O Si Si Si O O Si Si O Si O Si O Si O O O Si O O O Si O O O Hf O O O Hf Hf Hf O O O Hf Hf O O O O O O O O O O O Hf O O Hf O Hf O Hf O O Hf Hf O O Hf O O Hf Hf Hf O O O O O Hf Hf Hf O O O O O O Hf O O O Hf Hf O O Hf Hf O O O O O O Nb O Nb O O Nb O Y Y Nb Y O O O O O O O Y O", "tags": "100011010110110101000100011010111101001101001011100110001101101100100010121122221211212212122221111112212112212121122112222121111212211211122212111111111111111111111111", "positions_angstrom": [[0.151, 5.096, 13.359], [0.661, 9.747, 8.408], [6.392, 0.08, 6.144], [7.056, 6.276, 8.033], [0.579, 0.657, 13.398], [6.625, 4.442, 9.973], [3.548, 4.322, 8.655], [2.678, 0.889, 11.709], [1.014, 5.761, 5.786], [2.22, 8.986, 10.724], [7.124, 3.971, 12.62], [2.032, 4.522, 6.084], [4.585, 6.448, 12.102], [6.321, 9.392, 10.152], [0.21, 8.219, 6.29], [8.683, 1.964, 9.641], [8.786, 9.761, 7.133], [3.526, 5.383, 9.877], [6.623, 9.384, 8.558], [3.448, 2.837, 9.303], [7.683, 5.137, 8.964], [5.966, 7.345, 12.208], [4.848, 4.446, 7.686], [6.923, 8.059, 6.208], [3.56, 4.6, 5.433], [10.232, 6.442, 9.795], [4.717, 3.859, 11.673], [0.083, 6.417, 8.197], [0.754, 9.384, 10.01], [8.781, 2.547, 8.158], [8.731, 1.588, 12.234], [2.531, 4.962, 12.421], [3.292, 10.242, 10.729], [4.881, 9.923, 10.772], [0.452, 0.403, 6.03], [0.897, 2.892, 11.838], [10.4, 6.648, 6.587], [6.131, 1.59, 6.711], [0.596, 5.391, 10.732], [8.371, 5.001, 14.671], [1.228, 3.154, 5.636], [0.948, 4.513, 12.068], [7.602, 1.926, 7.27], [0.953, 1.858, 6.597], [10.411, 8.0, 10.295], [5.069, 4.354, 6.079], [8.716, 5.926, 9.954], [6.377, 7.884, 10.747], [6.446, 2.033, 10.96], [2.431, 1.623, 7.206], [10.278, 2.245, 7.651], [1.058, 1.227, 11.969], [7.919, 1.318, 10.917], [3.51, 1.493, 8.398], [5.62, 2.829, 5.759], [5.017, 1.381, 7.864], [7.077, 5.169, 13.727], [6.267, 3.579, 11.314], [8.871, 6.285, 6.1], [3.834, 5.175, 11.442], [0.334, 0.264, 10.797], [7.275, 6.494, 6.442], [7.213, 6.535, 12.817], [9.948, 5.343, 14.833], [2.263, 4.556, 7.696], [8.531, 4.134, 8.026], [7.545, 10.241, 10.772], [10.399, 9.663, 6.963], [6.222, 5.468, 5.687], [3.064, 0.186, 9.207], [0.151, 4.429, 15.941], [7.186, 9.444, 7.023], [5.898, 4.335, 18.811], [4.111, 10.24, 24.555], [9.358, 9.067, 17.647], [9.339, 2.544, 20.416], [9.347, 2.594, 22.554], [7.607, 7.8, 24.51], [7.613, 10.243, 24.558], [5.858, 3.841, 24.138], [5.976, 2.794, 20.386], [7.61, 1.183, 23.033], [0.563, 9.146, 20.15], [7.774, 3.974, 20.462], [4.108, 2.548, 24.505], [2.413, 8.107, 20.373], [4.113, 6.428, 23.032], [9.36, 0.064, 22.744], [4.417, 8.827, 16.258], [4.107, 4.991, 24.563], [5.877, 6.79, 19.079], [2.353, 2.587, 22.552], [0.613, 4.987, 24.567], [9.355, 7.841, 22.552], [5.862, 0.065, 22.74], [7.652, 1.53, 20.958], [0.599, 1.48, 20.965], [7.602, 6.67, 20.894], [9.792, 2.891, 16.987], [3.892, 6.62, 20.742], [9.369, 9.399, 14.808], [5.862, 9.093, 24.13], [5.856, 2.591, 22.549], [2.66, 7.956, 16.943], [7.608, 4.992, 24.567], [9.354, 8.14, 20.499], [3.351, 10.082, 14.107], [0.603, 2.545, 24.508], [9.357, 3.842, 24.142], [4.169, 5.349, 19.145], [5.862, 5.312, 22.748], [4.208, 9.25, 20.644], [7.61, 6.431, 23.037], [2.742, 9.242, 18.618], [9.975, 6.892, 15.394], [2.364, 9.09, 24.13], [0.614, 6.425, 23.035], [6.018, 8.277, 20.49], [2.403, 1.412, 18.964], [2.369, 7.837, 22.545], [7.602, 2.549, 24.51], [4.117, 7.798, 24.503], [9.361, 5.315, 22.755], [0.524, 5.492, 19.206], [4.11, 1.179, 23.03], [2.322, 2.735, 20.482], [0.6, 3.952, 20.426], [0.735, 6.654, 20.89], [5.716, 5.283, 14.548], [0.618, 7.796, 24.502], [7.538, 6.793, 17.18], [2.361, 5.309, 22.745], [9.361, 9.094, 24.135], [9.665, 1.637, 18.628], [5.678, 9.181, 18.51], [0.611, 10.236, 24.561], [7.642, 5.491, 19.153], [4.225, 0.292, 19.133], [1.311, 9.347, 16.449], [2.358, 0.061, 22.741], [0.609, 1.177, 23.035], [2.359, 3.841, 24.138], [7.73, 9.22, 20.406], [5.862, 7.84, 22.545], [3.204, 3.705, 15.752], [2.118, 6.728, 18.632], [5.558, 8.488, 13.268], [3.942, 1.15, 17.02], [8.764, 8.232, 16.182], [9.425, 6.717, 19.073], [5.057, 9.738, 14.588], [2.38, 7.274, 15.067], [6.215, 0.597, 14.301], [5.844, 7.779, 17.266], [2.529, 4.026, 18.505], [0.664, 10.478, 18.335], [8.465, 0.826, 14.162], [2.759, 2.517, 17.079], [1.218, 9.277, 14.355], [1.043, 1.83, 16.706], [4.08, 3.919, 20.562], [5.756, 1.496, 18.98], [6.884, 8.786, 15.859], [9.343, 4.331, 18.419], [4.318, 6.462, 17.095], [8.593, 2.141, 15.762], [3.642, 5.506, 14.738], [4.053, 1.408, 20.913]]}, "structure_after_r2SCAN": {"cell_angstrom": [10.5, 10.5, 30.0], "elements": "O O O O O O Si O O O O Si O Si O O O O O O Si Si O O O Si O O Si Si O O Si O O O Si Si O O O Si O Si O Si O O O O O Si Si Si O O Si Si O Si O Si O Si O O O Si O O O Si O O O Hf O O O Hf Hf Hf O O O Hf Hf O O O O O O O O O O O Hf O O Hf O Hf O Hf O O Hf Hf O O Hf O O Hf Hf Hf O O O O O Hf Hf Hf O O O O O O Hf O O O Hf Hf O O Hf Hf O O O O O O Nb O Nb O O Nb O Y Y Nb Y O O O O O O O Y O", "tags": "100011010110110101000100011010111101001101001011100110001101101100100010121122221211212212122221111112212112212121122112222121111212211211122212111111111111111111111111", "positions_angstrom": [[0.25, 5.078, 13.116], [0.661, 9.747, 8.408], [6.392, 0.08, 6.144], [7.056, 6.276, 8.033], [0.664, 0.461, 13.353], [6.655, 4.424, 9.994], [3.548, 4.322, 8.655], [2.727, 0.84, 11.689], [1.014, 5.761, 5.786], [2.27, 8.935, 10.688], [7.097, 3.977, 12.687], [2.032, 4.522, 6.084], [4.784, 6.297, 12.18], [6.354, 9.35, 10.157], [0.21, 8.219, 6.29], [8.699, 1.936, 9.63], [8.786, 9.761, 7.133], [3.642, 5.419, 9.841], [6.623, 9.384, 8.558], [3.448, 2.837, 9.303], [7.683, 5.137, 8.964], [6.122, 7.317, 12.236], [4.848, 4.446, 7.686], [6.923, 8.059, 6.208], [3.56, 4.6, 5.433], [10.26, 6.387, 9.78], [4.758, 3.782, 11.653], [0.083, 6.417, 8.197], [0.793, 9.326, 9.993], [8.781, 2.547, 8.158], [8.845, 1.51, 12.215], [2.612, 4.888, 12.276], [3.333, 10.201, 10.711], [4.916, 9.888, 10.741], [0.452, 0.403, 6.03], [0.964, 2.79, 11.79], [10.4, 6.648, 6.587], [6.131, 1.59, 6.711], [0.675, 5.259, 10.555], [8.675, 4.862, 14.557], [1.228, 3.154, 5.636], [1.058, 4.414, 11.903], [7.602, 1.926, 7.27], [0.953, 1.858, 6.597], [10.466, 7.935, 10.302], [5.069, 4.354, 6.079], [8.735, 5.903, 9.958], [6.409, 7.832, 10.726], [6.524, 2.006, 11.008], [2.431, 1.623, 7.206], [10.278, 2.245, 7.651], [1.106, 1.128, 11.955], [7.982, 1.27, 10.926], [3.51, 1.493, 8.398], [5.62, 2.829, 5.759], [5.017, 1.381, 7.864], [7.363, 5.218, 13.715], [6.328, 3.549, 11.338], [8.871, 6.285, 6.1], [3.948, 5.142, 11.392], [0.372, 0.197, 10.773], [7.275, 6.494, 6.442], [7.45, 6.521, 12.723], [10.268, 5.126, 14.67], [2.263, 4.556, 7.696], [8.531, 4.134, 8.026], [7.585, 10.194, 10.78], [10.399, 9.663, 6.963], [6.222, 5.468, 5.687], [3.064, 0.186, 9.207], [0.566, 4.06, 15.558], [7.186, 9.444, 7.023], [6.448, 3.668, 18.38], [4.677, 9.593, 24.112], [9.809, 8.597, 17.786], [9.892, 1.977, 19.974], [9.914, 1.946, 22.111], [8.174, 7.153, 24.067], [8.18, 9.595, 24.115], [6.425, 3.194, 23.695], [6.542, 2.133, 19.928], [8.176, 0.535, 22.59], [1.113, 8.518, 19.929], [8.319, 3.359, 20.038], [4.675, 1.9, 24.062], [2.923, 7.474, 20.008], [4.68, 5.78, 22.589], [9.927, -0.584, 22.301], [4.821, 8.224, 15.884], [4.674, 4.343, 24.12], [6.404, 6.096, 18.576], [2.92, 1.94, 22.109], [1.18, 4.34, 24.124], [9.922, 7.194, 22.109], [6.429, -0.583, 22.297], [8.228, 0.91, 20.483], [1.188, 0.806, 20.44], [8.123, 6.037, 20.441], [10.356, 2.397, 16.559], [4.489, 6.004, 20.291], [9.749, 9.124, 14.814], [6.429, 8.445, 23.687], [6.422, 1.943, 22.106], [3.045, 7.467, 16.64], [8.175, 4.345, 24.124], [9.813, 7.591, 20.03], [3.453, 9.907, 13.886], [1.17, 1.898, 24.065], [9.924, 3.195, 23.699], [4.746, 4.7, 18.706], [6.428, 4.664, 22.305], [4.74, 8.623, 20.318], [8.177, 5.783, 22.594], [3.236, 8.695, 18.329], [10.428, 6.612, 15.331], [2.93, 8.442, 23.687], [1.18, 5.777, 22.592], [6.481, 7.562, 20.055], [3.091, 0.85, 18.447], [2.936, 7.189, 22.102], [8.169, 1.902, 24.067], [4.684, 7.151, 24.06], [9.928, 4.668, 22.312], [1.06, 4.901, 18.822], [4.676, 0.531, 22.587], [2.914, 2.127, 20.032], [1.196, 3.311, 19.994], [1.299, 5.994, 20.49], [6.166, 5.569, 14.756], [1.185, 7.148, 24.059], [8.089, 6.306, 16.844], [2.928, 4.662, 22.302], [9.928, 8.446, 23.692], [10.24, 1.12, 18.173], [6.083, 8.463, 18.116], [1.178, 9.589, 24.118], [8.187, 4.876, 18.73], [4.792, -0.4, 18.794], [1.681, 8.899, 16.285], [2.925, -0.586, 22.298], [1.176, 0.53, 22.592], [2.926, 3.194, 23.695], [8.138, 8.589, 20.079], [6.429, 7.192, 22.102], [3.824, 3.165, 15.338], [2.535, 6.194, 18.242], [5.737, 8.452, 13.271], [4.485, 0.422, 16.312], [9.235, 7.909, 16.184], [9.959, 6.096, 18.68], [5.106, 9.749, 14.611], [2.679, 6.809, 14.798], [6.403, 0.424, 14.163], [6.294, 7.108, 16.779], [3.121, 3.412, 18.039], [1.196, 9.971, 18.249], [8.64, 0.425, 14.021], [3.37, 1.92, 16.592], [1.438, 9.011, 14.203], [1.643, 1.414, 16.199], [4.643, 3.28, 20.144], [6.254, 0.866, 18.486], [7.404, 8.4, 15.758], [9.897, 3.73, 18.042], [4.633, 5.88, 16.771], [8.938, 1.824, 15.512], [4.048, 5.171, 14.539], [4.623, 0.767, 20.487]]}, "run_times": ["melt and quench of 2 cells with the learned potential PET-MAD, 64 runs (168 atoms): 2,430 to 6,181 s each on 4 vCPUs (AMD EPYC, Intel Xeon).", "r²SCAN relaxation, 128 runs (168 atoms): 105 to 1,023 s each on 16 vCPUs (AMD EPYC, Intel Xeon).", "HSE06 single point, 4 runs (168 atoms): 433 to 1,474 s each on 16 vCPUs (AMD EPYC, Intel Xeon)."]}